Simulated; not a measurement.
{"formula": "GaNbO4", "space_group": "C2/m", "property": "point defect", "of": {"defect": "Ga on Nb's site"}, "method": {"name": "HSE06 supercell at one k-point, with the atoms held where r²SCAN left them after a search in PBEsol, and corrected for its size", "program": "VASP 6.6.1, with our DFT code for the band gap and the permittivities, and pydefect 0.10.1 for the correction", "known_error": "This sort of defect wasn't checked systematically, but donors' levels deeper than 0.1 eV were 0.3 eV from measured ones on average, and anion vacancies' 0.5 eV."}, "notes": ["Charges from +2 to −2 were calculated, in a supercell of 72 atoms whose images lie 9.5 Å apart. There, at one mean-value k-point, away from Γ, VASP relaxed 14 defect structures with PBEsol, and then, with r²SCAN, the best at each charge that the defect held. A relaxation stops, often at its first step in the second functional, once it is predicted to gain under 4 meV more in the first or 8 meV in the second, and that gain is counted. One that runs out of steps may have up to 50 meV left. The size correction (after Kumagai and Oba) uses a static permittivity of 11.7 to 18.9 by axis.", "Only the nearest neighbours are listed, so longer bonds may be left out.", "In such a compound of Nb, HSE06's gap may be too wide as well as too narrow, and the levels' depths err with it.", "The remaining notes are on the crystal's structure and ground state.", "In a wide-gap oxide of Ti, V, Nb, Ta, Mo or W, the gap in r²SCAN is typically 0 to 15% below the measured edge of absorption, by our tests."], "caution": "Some of these results are doubtful; see the notes after them.", "structure": {"cell": {"a": 12.491, "b": 3.795, "c": 6.622, "beta": 107.9}, "sites": [["Ga", "4i", 0.1976, 0, 0.316], ["Nb", "4i", 0.1035, 0, 0.7323], ["O", "4i", 0.0543, 0, 0.3649], ["O", "4i", 0.1379, 0, 0.0162], ["O", "4i", 0.259, 0, 0.6454], ["O", "4i", 0.3621, 0, 0.2979]], "relaxed_in": "r²SCAN", "starting_structure": "a measured one from the Crystallography Open Database"}, "values": {"host_band_gap_eV": 5.12, "stable_charges": null, "transition_levels": [{"charges": "+1/-1", "above_valence_band_eV": null, "below_conduction_band_eV": null}, {"charges": "-1/-2", "above_valence_band_eV": 2.41, "below_conduction_band_eV": 2.71}]}, "ground_state": {"method": "r²SCAN", "program": "our DFT code", "energy_above_hull_meV_per_atom": 0, "magnetic_order": "none"}, "notes_on_the_results": {"notes": ["VASP then ran HSE06 on five of the defect's structures and on the perfect cell, with the atoms held. Those are the states that were stable in r²SCAN or might become so, and the hybrid hasn't tested any other charge. The valence-band top is the perfect cell's highest level, moved by r²SCAN's step from its k-point to the true top, and the gap of 5.1 eV is HSE06's by our DFT code.", "The study in r²SCAN has these doubts. The closed shell at a charge of 0 came out unstable beside a stable open one, from whose structure it wasn't started. So a lower form or spin of it may have been missed, and its energy and levels aren't settled. The hybrid ran only on its structures, so a level beside a charge of 0 isn't settled here either.", "As the Fermi level rises through the gap, the defect's charge seems to go from +1 to −1, then −2. (+1/−1) isn't settled, and came out 1.77 eV above the valence-band top and 3.35 eV below the conduction-band bottom. It takes more than one electron at once (negative U), and there the charge 0 lies 0.49 eV higher. (−1/−2) lies 2.41 eV above the valence-band top and 2.71 eV below the conduction-band bottom.", "Counting from the valence-band top, the study from r²SCAN's energies, in the same gap, has (+2/+1) at 0.17 eV; (+1/−1) at 1.62 eV; (−1/−2) at 2.40 eV. Not all of that study's levels are settled.", "At a charge of −2, it has 5 O at 1.79 to 2.18 Å, where Nb had 5 O at 1.80 to 2.19 Å. At a charge of −1, with one unpaired electron and 87% of the atoms' spin on one O, it has 6 O at 1.88 to 2.11 Å, where Nb had 5 O at 1.80 to 2.19 Å. At a charge of +1, with one unpaired electron and 94% of the atoms' spin on two O, it has 5 O at 1.88 to 1.95 Å, where Nb had 5 O at 1.80 to 2.19 Å (of which 1 O is now 2.37 Å away), and lies 0.6 Å off the site, and one O atom has moved 1.5 Å off its site.", "At a charge of +1, HSE06 leaves a force of 1.7 eV/Å, net of any in the perfect cell, on an atom, so that state might gain up to some tenths of an eV by relaxing.", "The remaining notes are on the crystal's structure and ground state.", "The crystal's relaxation began in space group C2 with 12 atoms in the primitive cell, and ended within 0.03 Å of the higher symmetry of space group C2/m."]}, "run_times": {"this_property": ["Our DFT code, r²SCAN single point (12 atoms, 72 k-points): 6 s on 4 vCPUs (AMD EPYC).", "Our DFT code, HSE06 single point with band energies (12 atoms, 36 k-points, bands at 6 k-points): 44 s on 16 vCPUs (AMD EPYC).", "Our DFT code, r²SCAN single point with band energies (12 atoms, 135 k-points, bands at 4 k-points): 9 s on 4 vCPUs (AMD EPYC).", "Our DFT code, r²SCAN DFPT Γ-point phonons, permittivity and Born charges with their ground state (12 atoms, 72 k-points, further k-points of its own for the field's response): 23 s on 16 vCPUs (AMD EPYC).", "pydefect, finite-size charge corrections, 18 runs: 2 to 3 s each on 4 vCPUs (AMD EPYC), summing to 45 s.", "Its runs, timed or not, include those on the perfect crystal, and the semilocal search for the defect's structures."]}}